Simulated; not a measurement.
{"formula": "YPdCu", "space_group": "P-6m2", "property": "orbital make-up of the electronic states", "method": {"name": "r²SCAN, with Löwdin's projections of the states", "program": "our DFT code", "known_error": "In our tests on 61 crystals, our DFT code and VASP agreed within 0.05 eV on a centre and 1 point on a share nine times in ten, but another choice of orbitals often changes a share by 10 to 60% of itself, and typically moves a centre by 0.1 eV, or by 0.3 for an early metal's d and 0.7 for a metal's p."}, "notes": ["Our DFT code projects the states on free atoms' orbitals, made orthogonal by Löwdin's method, and our own script averages over energy, so counts and shares are approximate.", "A shell's centre is the mean energy of the middle 80% of its filled states, over all its element's atoms, and its marks are the means around their 10% and 90% points. Its count includes its share of the bonds, so a formally empty shell has one too.", "Energies are from the Fermi level, and states are counted down to −12 eV, or −17 for Y 4d. A shell may have gaps between its marks, so its centre is a mean and needn't be a level. Weight in a distant band can pull a mark far out, and the centre too.", "Densities of states are of both spins, and are converged to about 5%, except beside narrow peaks and in dips. Those at the Fermi level are averaged over about 0.1 eV, so beside a steep edge they take in its tail.", "The rest of the states lies in shells that aren't named, such as most elements' outer s, or in no orbital, as between the atoms. Most metals' empty p shells aren't projected on, so their neighbours' counts and shares take in part of that weight.", "The d shell of Y is wide enough to take in part of the neighbours' states, so its weight in the filled states and at the Fermi level can be too high."], "values": {"filled_shells": {"Y 4d": {"electrons_per_atom": 2.0, "centre_eV": -2.65, "lower_mark_eV": -4.8, "upper_mark_eV": -0.4}, "Pd 4d": {"electrons_per_atom": 9.4, "centre_eV": -3.37, "lower_mark_eV": -4.5, "upper_mark_eV": -1.9}, "Cu 3d": {"electrons_per_atom": 9.7, "centre_eV": -3.02, "lower_mark_eV": -4.1, "upper_mark_eV": -2.0}}, "states_at_the_fermi_level_per_eV_per_atom": 0.56, "mean_states_per_eV_per_atom_in_ranges_from_the_fermi_level": {"−1.5 to 0 eV": 0.46, "−0.3 to 0 eV": 0.4, "0 to 0.3 eV": 0.71, "0 to 1.5 eV": 0.76}, "shares_at_the_fermi_level_percent": {"Y 4d": 52, "Pd 4d": 10, "Cu 3d": 5, "the rest": 34}, "states_at_the_fermi_level_per_eV_per_atom_of_its_element": {"Y 4d": 0.87, "Pd 4d": 0.16, "Cu 3d": 0.079}}, "structure": {"cell": {"a": 4.314, "c": 3.571}, "sites": [["Y", "1a", 0, 0, 0], ["Pd", "1d", "1/3", "2/3", 0.5], ["Cu", "1f", "2/3", "1/3", 0.5]], "relaxed_in": "r²SCAN", "starting_structure": "a calculated one from the Alexandria database"}, "ground_state": {"method": "r²SCAN", "program": "our DFT code", "energy_above_hull_meV_per_atom": 70, "magnetic_order": "none"}, "notes_on_the_results": {"notes": ["Within 1.5 eV of the Fermi level the density of states, per eV and atom and averaged over about 0.1 eV, is highest (1.05) at +1.35 eV. Within 1.5 eV of the Fermi level it is lowest (0.33) at −0.25 eV."]}, "run_times": {"this_property": ["Our DFT code, r²SCAN single point with density of states (3 atoms, 10×10×10 k-mesh, 18×18×18 k-mesh for the density of states): 25 s on 4 vCPUs (Intel Xeon)."]}}